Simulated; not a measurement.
{"material": "amorphous SiO₂/largely crystalline HfO₂ with an oxide layer of Lu, at 3.6×10¹⁴ cations/cm²", "family": "thinner and thicker dipole layers between amorphous silica and largely crystalline hafnia", "design": {"dopant": "Lu", "codopant": null, "share": 50, "cations": 4}, "added_cations_1e14_per_cm2": {"Lu": 3.63}, "method": "Learned potentials made this structure. NEP89 quenched the two films, and PET-MAD relaxed them, and then, with every mass set to 25 u, melted the middle of the stack at 5000 K, held it at 3200 K for 4.5 ps, cooled it to 1400 K in 9 ps and then to 100 K, and relaxed it. r²SCAN at 500 eV (PAW, Γ point, dipole correction) then relaxed it for up to 12 steps, towards 0.12 eV/Å. Atoms tagged 0 stayed where the potentials put them, and those tagged 2 moved as one body. The undoped stacks' and crystalline oxides' values were calculated beforehand in the DFT code, with the same PAW files. A threshold shift is the vacuum step of a blank, which is the same stack with a layer of HfO₂, less this stack's. The blank's layer has as many cations as this one. What HSE06 adds to the blank is taken from a blank with eight. No cell was tested for whether bonds still join the silica to the hafnia.", "check_against_measurements": "At this dose the method failed its check. With La, Al and Y, mean shifts from the blank were 0.165 V off, where predicting no shift gives 0.166, though the three came out in the measured order. From the stack with no layer, which wasn't the check's zero, they were 0.05 V off. The measured values were interpolated or scaled from other doses, and the other elements and quantities are unchecked at this one. No measured shift was compared for Lu.", "limits": "There is no silicon channel, gate metal or fixed charge, and the layer was put at the interface by hand. The potentials have no explicit long-range electrostatics. PET-MAD's energies favour large dipoles more than r²SCAN's do, so it probably exaggerates differences between layers. The slab's free faces can set its gap. The melt's height is fixed by an assumed volume for each oxide, which the added thickness mostly repeats.", "note": "This is one small glass. Its step scatters from glass to glass by 0.6 to 1.2 V, depending on the layer, so only the mean of many is a prediction. A state's shares are as the DFT code divides it among the atoms, and another division would give other shares.", "zero_of_the_shifts": "The blank only adds HfO₂ to HfO₂, which should shift nothing, yet its vacuum step lies 0.21 ± 0.05 V from that of the stack with no layer, for an unknown cause. So the zero of these shifts is unsure by about that much, and those from the blank were mostly more negative than the measured ones. This layer's mean shift is negative from the blank and positive from the stack with no layer, so the calculation doesn't show which way it moves a threshold.", "threshold_shift_of_all_cells_V": {"mean": -0.047, "standard_error": 0.087, "cells": 128, "mean_from_the_stack_with_no_layer": 0.166}, "r2SCAN": {"vacuum_step_hafnia_less_silica_eV": -1.548, "slab_gap_eV": 4.298, "highest_filled_state_shares": {"O": 0.92, "Si": 0.03, "Hf": 0.01, "Lu": 0.04}, "lowest_empty_state_shares": {"O": 0.39, "Si": 0.0, "Hf": 0.6, "Lu": 0.0}, "threshold_shift_V": 0.193, "largest_force_left_eV_per_angstrom": 0.043, "dopants": {"Lu": {"effective_coordination_number": 5.5, "oxygen_bond_angstrom": 2.251, "share_of_its_oxygens_on_Si": 0.64, "share_of_its_oxygens_on_Hf": 0.77}}, "Si_O_Si_bridges": 36, "oxygens_on_one_Si": 24, "O_O_bonds": 0}, "structure_from_the_learned_potentials": {"cell_angstrom": [10.5, 10.5, 28.0], "elements": "O O O O O O Si Si O Si Si O Si Si O O O Si O O O O O Si O Si O O O O O O Si O O Si Si Si O Si O O O O Si O O O Si O O Si Si Si O Si O O O Si O Si O O O Si O O O Si O O O Hf O Hf O O Hf O O O O O Hf Hf O O O O O O Hf O Hf O O O O Hf O O O O O O Hf Hf Hf Hf O O Hf O O O Hf Hf O O O Hf O O O Hf Hf Hf O Hf O O O Hf Hf O O Hf O O O O O Hf Lu O Lu Lu O O O Lu O O", "tags": "0100101101011100000011111000011001011101100101010000111000100011111111112112211222121222121121121111222111121211222221222121222221211211121121111111111111", "positions_angstrom": [[6.141, 8.973, 7.445], [10.238, 2.871, 12.102], [9.391, 1.949, 9.205], [10.166, 5.298, 6.399], [1.052, 7.874, 10.063], [6.963, 2.756, 8.558], [8.334, 3.187, 9.293], [1.611, 1.13, 15.655], [1.742, 6.793, 5.627], [4.462, 8.762, 10.642], [8.683, 5.002, 7.005], [8.858, 0.371, 11.286], [8.748, 3.629, 12.207], [8.294, 9.779, 15.268], [5.403, 3.307, 6.6], [3.148, 7.397, 7.804], [1.824, 9.548, 8.128], [3.17, 6.574, 6.399], [3.683, 3.306, 8.578], [4.172, 9.455, 9.194], [6.262, 1.73, 15.067], [6.854, 4.399, 15.215], [1.047, 7.404, 12.69], [3.496, 3.434, 10.22], [4.765, 7.225, 10.259], [0.199, 6.823, 6.149], [8.494, 9.266, 6.721], [4.538, 7.1, 5.671], [6.724, 8.22, 5.15], [3.995, 2.215, 11.183], [4.286, 0.613, 13.268], [7.877, 6.436, 6.784], [0.592, 8.653, 8.715], [1.916, 3.664, 10.657], [10.077, 9.801, 9.199], [9.04, 0.412, 9.666], [1.513, 8.417, 11.53], [2.982, 7.562, 15.928], [7.638, 0.006, 8.959], [7.853, 6.446, 11.803], [3.922, 8.793, 15.477], [3.407, 5.007, 6.651], [8.854, 4.558, 8.579], [3.097, 8.727, 11.534], [5.357, 8.448, 6.088], [8.866, 5.226, 12.328], [4.016, 9.436, 6.43], [8.665, 0.066, 16.697], [8.147, 7.855, 5.939], [7.968, 3.675, 6.32], [6.979, 1.038, 6.612], [7.304, 10.127, 7.433], [3.659, 2.005, 12.794], [5.337, 5.77, 10.07], [8.682, 10.399, 13.813], [4.506, 4.257, 7.566], [0.11, 7.644, 7.551], [5.345, 5.358, 8.48], [5.696, 9.395, 11.415], [3.329, 9.028, 7.879], [9.567, 7.525, 5.171], [6.842, 2.643, 6.948], [7.975, 3.298, 10.856], [0.78, 9.836, 11.862], [9.069, 8.352, 15.445], [7.374, 2.866, 14.909], [4.323, 4.713, 10.742], [1.1, 2.687, 15.718], [8.483, 7.708, 11.058], [1.328, 3.422, 12.148], [3.216, 1.316, 15.593], [3.872, 3.244, 13.793], [10.338, 3.556, 22.848], [4.852, 0.126, 15.12], [10.253, 10.483, 19.13], [10.336, 10.247, 21.323], [5.086, 9.129, 21.036], [6.837, 5.357, 19.096], [1.647, 6.041, 18.628], [5.085, 6.407, 20.836], [5.087, 3.877, 21.026], [6.834, 3.558, 22.846], [1.368, 7.868, 15.732], [8.586, 9.132, 21.03], [6.506, 8.92, 17.539], [6.836, 4.996, 21.316], [10.338, 6.363, 22.788], [10.334, 1.114, 22.8], [5.244, 0.139, 17.176], [1.585, 9.127, 21.031], [9.974, 5.408, 15.114], [1.908, 1.957, 12.682], [1.585, 7.655, 22.42], [8.63, 5.249, 17.226], [1.079, 6.263, 14.263], [8.587, 3.882, 21.034], [8.351, 8.281, 18.102], [3.383, 5.266, 19.283], [10.368, 5.098, 19.206], [8.852, 6.515, 18.788], [5.094, 1.156, 20.839], [8.586, 6.409, 20.834], [3.333, 8.803, 22.85], [6.966, 10.417, 19.134], [3.26, 0.093, 19.256], [1.326, 0.28, 17.037], [4.856, 1.286, 18.708], [1.586, 2.408, 22.425], [6.849, 4.135, 17.367], [5.085, 7.656, 22.423], [8.45, 2.815, 16.187], [0.226, 7.461, 18.423], [10.338, 4.994, 21.317], [3.336, 6.36, 22.792], [1.59, 6.404, 20.834], [10.334, 8.804, 22.847], [3.336, 10.241, 21.322], [4.975, 6.305, 18.488], [6.835, 6.364, 22.791], [6.836, 8.805, 22.849], [8.587, 1.162, 20.839], [1.612, 1.317, 18.76], [1.588, 3.875, 21.03], [4.924, 4.515, 17.152], [3.337, 3.554, 22.847], [3.337, 4.993, 21.317], [8.585, 7.659, 22.418], [5.088, 2.41, 22.421], [3.338, 1.112, 22.791], [8.584, 1.113, 18.567], [1.582, 1.155, 20.842], [0.734, 0.331, 14.574], [3.172, 7.082, 17.495], [6.836, 10.247, 21.324], [10.392, 0.695, 12.812], [6.797, 2.423, 18.409], [10.267, 2.45, 18.247], [8.586, 2.409, 22.425], [5.253, 8.198, 18.762], [1.524, 4.824, 17.04], [6.84, 1.114, 22.799], [3.012, 6.125, 15.045], [6.386, 6.896, 16.816], [10.245, 3.91, 16.734], [7.884, 6.416, 15.203], [7.32, 7.118, 13.214], [3.301, 3.828, 15.784], [7.575, 9.236, 12.127], [6.694, 9.448, 15.316], [6.757, 5.701, 10.847], [3.23, 2.393, 18.19], [10.42, 9.036, 17.108], [1.427, 4.609, 13.178], [8.133, 2.839, 13.465]]}, "structure_after_r2SCAN": {"cell_angstrom": [10.5, 10.5, 28.0], "elements": "O O O O O O Si Si O Si Si O Si Si O O O Si O O O O O Si O Si O O O O O O Si O O Si Si Si O Si O O O O Si O O O Si O O Si Si Si O Si O O O Si O Si O O O Si O O O Si O O O Hf O Hf O O Hf O O O O O Hf Hf O O O O O O Hf O Hf O O O O Hf O O O O O O Hf Hf Hf Hf O O Hf O O O Hf Hf O O O Hf O O O Hf Hf Hf O Hf O O O Hf Hf O O Hf O O O O O Hf Lu O Lu Lu O O O Lu O O", "tags": "0100101101011100000011111000011001011101100101010000111000100011111111112112211222121222121121121111222111121211222221222121222221211211121121111111111111", "positions_angstrom": [[6.141, 8.973, 7.445], [10.256, 2.9, 12.021], [9.391, 1.949, 9.205], [10.166, 5.298, 6.399], [1.059, 7.854, 10.043], [6.963, 2.756, 8.558], [8.333, 3.185, 9.284], [1.602, 1.121, 15.541], [1.742, 6.793, 5.627], [4.46, 8.751, 10.635], [8.683, 5.002, 7.005], [8.864, 0.386, 11.259], [8.769, 3.641, 12.153], [8.284, 9.76, 15.154], [5.403, 3.307, 6.6], [3.148, 7.397, 7.804], [1.824, 9.548, 8.128], [3.17, 6.574, 6.399], [3.683, 3.306, 8.578], [4.172, 9.455, 9.194], [6.253, 1.711, 14.932], [6.833, 4.374, 15.089], [0.966, 7.444, 12.666], [3.493, 3.461, 10.2], [4.811, 7.236, 10.23], [0.199, 6.823, 6.149], [8.494, 9.266, 6.721], [4.538, 7.1, 5.671], [6.724, 8.22, 5.15], [3.989, 2.211, 11.106], [4.234, 0.586, 13.158], [7.877, 6.436, 6.784], [0.592, 8.653, 8.715], [1.919, 3.716, 10.628], [10.077, 9.801, 9.199], [9.044, 0.414, 9.646], [1.51, 8.42, 11.503], [2.971, 7.56, 15.806], [7.638, 0.006, 8.959], [7.871, 6.446, 11.722], [3.922, 8.777, 15.355], [3.407, 5.007, 6.651], [8.854, 4.558, 8.579], [3.105, 8.651, 11.537], [5.357, 8.448, 6.088], [8.897, 5.24, 12.256], [4.016, 9.436, 6.43], [8.643, 0.053, 16.57], [8.147, 7.855, 5.939], [7.968, 3.675, 6.32], [6.979, 1.038, 6.612], [7.304, 10.127, 7.433], [3.648, 1.998, 12.703], [5.343, 5.768, 10.061], [8.71, 10.403, 13.73], [4.506, 4.257, 7.566], [0.11, 7.644, 7.551], [5.345, 5.358, 8.48], [5.677, 9.408, 11.415], [3.329, 9.028, 7.879], [9.567, 7.525, 5.171], [6.842, 2.643, 6.948], [7.951, 3.288, 10.84], [0.831, 9.88, 11.762], [9.051, 8.33, 15.336], [7.366, 2.845, 14.81], [4.315, 4.734, 10.743], [1.049, 2.659, 15.639], [8.493, 7.714, 10.981], [1.334, 3.448, 12.108], [3.204, 1.321, 15.474], [3.895, 3.243, 13.679], [10.306, 3.501, 22.68], [4.832, 0.107, 14.986], [10.22, 10.436, 18.975], [10.305, 10.191, 21.155], [5.055, 9.073, 20.867], [6.8, 5.316, 18.953], [1.63, 6.036, 18.463], [5.054, 6.351, 20.668], [5.056, 3.821, 20.858], [6.803, 3.502, 22.678], [1.353, 7.87, 15.662], [8.555, 9.076, 20.862], [6.463, 8.9, 17.398], [6.805, 4.94, 21.148], [10.307, 6.307, 22.62], [10.303, 1.058, 22.632], [5.223, 0.127, 17.031], [1.554, 9.071, 20.863], [9.919, 5.395, 15.019], [1.903, 1.972, 12.614], [1.554, 7.599, 22.252], [8.569, 5.235, 17.094], [1.022, 6.275, 14.211], [8.556, 3.826, 20.866], [8.309, 8.251, 17.967], [3.343, 5.229, 19.121], [10.35, 5.039, 18.999], [8.827, 6.497, 18.639], [5.062, 1.1, 20.671], [8.555, 6.353, 20.665], [3.302, 8.747, 22.682], [6.938, 10.371, 18.981], [3.23, 0.064, 19.093], [1.318, 0.259, 16.913], [4.813, 1.266, 18.559], [1.555, 2.352, 22.256], [6.813, 4.091, 17.246], [5.054, 7.6, 22.255], [8.409, 2.793, 16.117], [0.185, 7.443, 18.332], [10.307, 4.938, 21.149], [3.305, 6.304, 22.624], [1.559, 6.348, 20.666], [10.303, 8.748, 22.679], [3.305, 10.185, 21.154], [4.95, 6.286, 18.353], [6.804, 6.308, 22.623], [6.805, 8.749, 22.68], [8.556, 1.106, 20.671], [1.581, 1.307, 18.616], [1.557, 3.819, 20.862], [4.899, 4.489, 17.017], [3.306, 3.498, 22.679], [3.306, 4.937, 21.149], [8.554, 7.603, 22.25], [5.056, 2.354, 22.253], [3.307, 1.056, 22.623], [8.55, 1.088, 18.425], [1.551, 1.099, 20.674], [0.756, 0.301, 14.457], [3.157, 7.074, 17.369], [6.805, 10.191, 21.156], [10.419, 0.715, 12.72], [6.75, 2.39, 18.301], [10.23, 2.415, 18.142], [8.555, 2.353, 22.257], [5.216, 8.181, 18.62], [1.497, 4.852, 16.85], [6.809, 1.059, 22.631], [2.995, 6.143, 14.917], [6.333, 6.886, 16.685], [10.216, 3.914, 16.667], [7.841, 6.405, 15.104], [7.317, 7.114, 13.123], [3.273, 3.859, 15.635], [7.573, 9.234, 12.078], [6.683, 9.434, 15.158], [6.776, 5.675, 10.802], [3.191, 2.384, 18.069], [10.391, 9.03, 17.016], [1.43, 4.607, 13.171], [8.198, 2.828, 13.414]]}, "run_times": ["melt and quench of 2 cells with the learned potential PET-MAD, 64 runs (154 atoms): 1,735 to 4,875 s each on 4 vCPUs (AMD EPYC, Intel Xeon).", "r²SCAN relaxation, 128 runs (154 atoms): 93 to 988 s each on 16 vCPUs (AMD EPYC, Intel Xeon).", "HSE06 single point, 4 runs (154 atoms): 385 to 633 s each on 16 vCPUs (AMD EPYC, Intel Xeon)."]}